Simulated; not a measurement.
{"formula": "ZnS", "space_group": "F-43m", "property": "effective masses", "method": {"name": "r²SCAN without spin–orbit coupling or phonons, as the bare bands' conductivity masses, averaged over each edge's carriers at 300 K", "program": "The DFT code and BoltzTraP2 26.3.1", "known_error": "In our tests against HSE06 with spin–orbit coupling, r²SCAN's mean masses were 8% off for the electrons of 12 semiconductors and 13% off for the holes of nine, which were mostly too light."}, "notes": ["The distance to the next band is the least at one k-point, among the states within 0.1 eV of the edge.", "Spin–orbit coupling splits a degenerate valence top, and in our tests on nine cubic crystals made the holes' density-of-states mass 1.8 times lighter.", "The remaining notes are on the crystal's structure and ground state.", "The gap in r²SCAN is typically 20 to 30% too narrow, by our tests."], "values": {"electron_mass_mₑ": 0.2, "electron_density_of_states_mass_mₑ": 0.2, "effective_density_of_conduction_states_at_300_K_per_cm3": 2.2e+18, "conduction_bottom_at": "Γ", "distance_to_the_next_conduction_band_eV": 4.0, "hole_mass_mₑ": 0.76, "hole_density_of_states_mass_mₑ": 2.2, "effective_density_of_valence_states_at_300_K_per_cm3": 8.3e+19, "valence_top_at": "Γ", "distance_to_the_next_valence_band_eV": 0.0}, "measured": ["The measured electron mass is 0.2 mₑ, a band-edge mass, corrected for polaron coupling, by cyclotron resonance (Imanaka and Miura, Physical Review B, 1994).", "Measured: electron mass 0.34 m_e (zincblende, average mass at zone centre).", "Measured: hole mass 0.59 m_e (zincblende, 300 K)."], "structure": {"cell": {"a": 5.39}, "sites": [["Zn", "4a", 0, 0, 0], ["S", "4c", 0.25, 0.25, 0.25]], "relaxed_in": "r²SCAN", "starting_structure": "a measured one from the Crystallography Open Database"}, "ground_state": {"method": "r²SCAN", "program": "dft", "energy_above_hull_meV_per_atom": 0, "magnetic_order": "none"}, "notes_on_the_results": {"notes": ["Three bands meet at the valence top."]}, "run_times": {"this_property": ["r²SCAN single point with band energies, 6 runs (2 atoms, 6×6×6 k-mesh): from 2 s (bands at 84 k-points) to 5 s (bands at 320 k-points) on 4 vCPUs, summing to 20 s.", "BoltzTraP2, band interpolation and Boltzmann transport (2 atoms, 4 bands, 349 irreducible k-points): 39 s on 4 vCPUs (AMD EPYC).", "Together these used 3.9 vCPU-minutes."]}}